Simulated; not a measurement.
{"formula": "C10H12CdN10O4S2", "space_group": "P2_1/c", "property": "effective masses", "method": {"name": "r²SCAN+rVV10 without spin–orbit coupling or phonons, as the bare bands' conductivity masses, averaged over each edge's carriers at 300 K", "program": "The DFT code and BoltzTraP2 26.3.1"}, "notes": ["The layers lie in the bc plane.", "A carrier's mass is the harmonic mean over directions.", "The distance to the next band is the least at one k-point, among the states within 0.1 eV of the edge.", "A density-of-states mass gives the effective density of states at 300 K, and can lie under the conductivity mass where a band isn't parabolic.", "Values are capped at 50 mₑ. A heavier mass is only rough, and the interpolation's noise can make it far too light.", "Coordinates of k are in the reciprocal axes of the conventional cell.", "The remaining notes are on the crystal's structure and ground state.", "The gap in r²SCAN+rVV10 is typically 20 to 30% too narrow, by our tests."], "caution": "Some of these results are doubtful; see the notes after them.", "structure": {"cell": {"a": 12.273, "b": 6.897, "c": 10.668, "beta": 105.83}, "sites": [["Cd", "2a", 0, 0, 0], ["C", "4e", 0.0732, 0.1469, 0.3149], ["C", "4e", 0.1962, 0.7184, 0.1978], ["C", "4e", 0.3449, 0.2097, 0.765], ["C", "4e", 0.3599, 0.5018, 0.3058], ["C", "4e", 0.41, 0.338, 0.8727], ["O", "4e", 0.4187, 0.5176, 0.8368], ["O", "4e", 0.451, 0.223, 0.4839], ["N", "4e", 0.026, 0.1052, 0.2071], ["N", "4e", 0.1662, 0.6868, 0.5863], ["N", "4e", 0.2472, 0.7222, 0.5251], ["N", "4e", 0.2931, 0.6269, 0.2039], ["N", "4e", 0.3239, 0.6658, 0.0951], ["H", "4e", 0.1523, 0.714, 0.2725], ["H", "4e", 0.2557, 0.2523, 0.7432], ["H", "4e", 0.3318, 0.5287, 0.3925], ["H", "4e", 0.3715, 0.2377, 0.6769], ["H", "4e", 0.4483, 0.5454, 0.3254], ["H", "4e", 0.4682, 0.5949, 0.9126], ["S", "4e", 0.1389, 0.2058, 0.4641]], "relaxed_in": "r²SCAN+rVV10", "starting_structure": "a measured one from the Crystallography Open Database"}, "values": {"electron_mass_mₑ": 20, "electron_masses_by_direction_mₑ": {"at 6° from a": 11, "at 6° from the normal to the ab plane": 27, "along b": "over 50"}, "electron_mass_within_layers_mₑ": 34, "electron_density_of_states_mass_mₑ": 14, "effective_density_of_conduction_states_at_300_K_per_cm3": 1.3e+21, "conduction_bottom_at": "near k = (0.39, 0, −0.14)", "distance_to_the_next_conduction_band_eV": 0.0, "hole_mass_mₑ": 12, "hole_masses_by_direction_mₑ": {"along c": 4.8, "along b": 27, "normal to the bc plane": "over 50"}, "hole_mass_within_layers_mₑ": 8.1, "hole_density_of_states_mass_mₑ": 12, "effective_density_of_valence_states_at_300_K_per_cm3": 1e+21, "valence_top_at": "near k = (0.39, 0, −0.14)", "distance_to_the_next_valence_band_eV": 0.0}, "ground_state": {"method": "r²SCAN+rVV10", "program": "dft", "energy_above_hull_meV_per_atom": 262, "magnetic_order": "none"}, "notes_on_the_results": {"notes": ["Electrons, whose edge lies at a point near k = (0.39, 0, −0.14): 11.1 mₑ at 6° from a, 26.8 at 6° from the normal to the ab plane and 52 along b, with a harmonic mean of 20.4. Within the layers the mass runs from 25.8 mₑ along c to 52 along b, with a harmonic mean of 34.5, or 34.1 with the heavier counted as 50. Their density-of-states mass, with all bands and valleys, is 14.0 mₑ. At the edge's own wavevector, the next band lies 0.04 eV higher. Among the states within 0.1 eV of the edge, that vertical distance falls to zero.", "Holes, whose edge lies at a point near k = (0.39, 0, −0.14): 4.77 mₑ along c, 26.7 along b and over 2500 normal to the bc plane, with a harmonic mean of 12.1. Within the layers the mass runs from 4.77 mₑ along c to 26.7 along b, with a harmonic mean of 8.09. Their density-of-states mass, with all bands and valleys, is 11.8 mₑ. At the edge's own wavevector, the next band lies 0.06 eV lower. Among the states within 0.1 eV of the edge, that vertical distance falls to zero.", "A check of the slopes at some points suggests that the interpolation makes the holes about 10% too light."], "on_the_method": {"known_error": "We have no test on bands as narrow as its electrons' and holes', whose masses depend strongly on the functional, and whose real carriers often hop as small polarons."}}, "run_times": {"this_property": ["r²SCAN+rVV10 single point with band energies, 6 runs (78 atoms, 12 k-points): from 10 s (bands at 2 k-points) to 1.8 min (bands at 320 k-points) on 16 vCPUs (AMD EPYC), summing to 5.5 min.", "BoltzTraP2, band interpolation and Boltzmann transport (78 atoms, 12 bands, 233 irreducible k-points): 4 s on 4 vCPUs (Intel Xeon).", "Together these used 88 vCPU-minutes."]}}